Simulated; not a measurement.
{"formula": "Ni5SbSe2", "space_group": "I4/mmm", "property": "electric field gradients and quadrupole couplings", "method": {"name": "r²SCAN+rVV10", "program": "our DFT code", "known_error": "In our tests on 74 crystals, 83 quadrupole couplings of various elements lay typically 10% from the measured ones, and within 25% four times in five, though small ones can be far off."}, "notes": ["The gradients are for atoms at rest. Vzz is the tensor's principal value of largest size. A coupling is the size of eQVzz/h, for the isotope's tabulated quadrupole moment Q (Stone, IAEA, INDC(NDS)-0833, 2021). A site's number counts its element's sites in the structure's order.", "Spin–orbit coupling is left out, which can move the gradients at and beside Sb. In our tests it moved some heavy elements' by next to nothing, and Bi's in Bi₂Se₃ by over half."], "caution": "Some of these results are doubtful; see the notes after them.", "values": {"sites": {"Ni1": {"Vzz_1e21_V_per_m2": -2.09, "asymmetry": 0.0, "isotope": "61Ni", "quadrupole_coupling_size_MHz": 8.17, "highest_NQR_line_MHz": 4.09}, "Ni2": {"Vzz_1e21_V_per_m2": 2.63, "asymmetry": 0.41, "isotope": "61Ni", "quadrupole_coupling_size_MHz": 10.3, "highest_NQR_line_MHz": 5.3}, "Sb": {"Vzz_1e21_V_per_m2": -0.74, "asymmetry": 0.0, "Vzz_axis": "along c", "isotope": "121Sb", "quadrupole_coupling_size_MHz": 9.67, "highest_NQR_line_MHz": 2.9}, "Se": {"Vzz_1e21_V_per_m2": -1.02, "asymmetry": 0.0}}}, "structure": {"cell": {"a": 3.705, "c": 17.75}, "sites": [["Ni", "2a", 0, 0, 0], ["Ni", "8g", 0, 0.5, 0.1013], ["Sb", "2b", 0, 0, 0.5], ["Se", "4e", 0, 0, 0.1799]], "relaxed_in": "r²SCAN+rVV10", "starting_structure": "a calculated one from the Alexandria database"}, "ground_state": {"method": "r²SCAN+rVV10", "program": "our DFT code", "energy_above_hull_meV_per_atom": 0, "magnetic_order": "none"}, "notes_on_the_results": {"notes": ["At Sb, a coarser mesh of k-points changes the gradient by 14%.", "By Löwdin's projections, Sb's p orbital along the axis of Vzz holds 1.23 electrons, and the two across it 1.22 each on average. These counts move charge from anions to cations, so they compare only between sites with like neighbours, and to about 0.03 electron. In our tests an imbalance of under 0.2 electron followed the gradient poorly.", "The gradient at Ni1 and Ni2 is less sure than the known error says. In our repeats of gradients over 0.3 × 10²¹ V/m² that passed our other checks, our DFT code's and VASP's sizes differed by over a quarter at 17 of 48 sites of Ni and 12 of 44 of Ir, against 4% of all others.", "At Ni1, Ni2 and Se, a coarser mesh of k-points may change the gradient by up to a quarter, or by 0.04 × 10²¹ V/m² where it is small."]}, "run_times": {"this_property": ["Our DFT code, r²SCAN+rVV10 single point with electric field gradients, 2 runs (8 atoms): 10 s (1,600 k-points) and 21 s (3,456 k-points) on 16 vCPUs (AMD EPYC).", "Our DFT code, r²SCAN+rVV10 single point (8 atoms, 800 k-points): 28 s on 4 vCPUs (AMD EPYC).", "Together these used 10 vCPU-minutes."]}}